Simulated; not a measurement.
{"property": "migration barrier of a dopant or an impurity", "host": "BAs", "host_structure": "zinc-blende", "guest": "V", "defect": "interstitial V", "charge": 0, "unpaired_electrons": 1, "choice_of_charge": "A rough first look in r²SCAN tried the charges +4, +3, +2, +1 and 0. This one was taken as the lowest of those over part of the gap. It needn't be the stable one at a given Fermi level.", "definition": "The highest point of the lowest path that was found on which the guest can travel without end in at least one direction, counted from the defect's lowest form (a form is a relaxed local minimum), at a fixed charge and spin. As for diffusion in equilibrium, the path needn't pass through that form, though a guest that starts there has to get out of it first. The guest may take a host atom's site while that atom stays beside it (within 3.3 Å for the lowest form, unless the path has a lower one, and about 4.7 Å on the way, or 0.3 Å more in the larger cell). It leaves out the energy to form the defect, and any trapping at others.", "method": "Plane-wave PAW DFT in our DFT code, on the host's r²SCAN lattice, with the supercell fixed and all atoms free. Forms were relaxed from many starts and joined by climbing-image elastic bands, in r²SCAN at 420 eV, in 64 sites with 2×2×2 k-points. The search then went on from its low forms and hops in 216 sites with one mean-value k-point. In all it took 135 relaxations and 68 bands in r²SCAN. r²SCAN's barrier is from single points on the deciding structures, at 520 eV with 2×2×2 k-points. HSE06's adds to each of those the change from r²SCAN to HSE06 in the 64-site cell, where both relaxed the forms and the bands. HSE06 had no search of its own. The number of unpaired electrons was held, and a path on which it changes could be lower. There is no zero-point, thermal, spin–orbit or added dispersion term.", "known_errors": "Against measured barriers of interstitials, r²SCAN missed 13 in covalent semiconductors, mostly silicon, by 0.11 eV on average (at worst 0.75 too low); 5 of H, Li and He in TiO₂, SnO₂ and In₂O₃ by 0.42 eV on average (at worst 1.15 too low); and 10 loosely measured ones, most in nitrides, by 0.43 eV on average (at worst 1.15 too low). HSE06 did about as well. None was of a halogen or in HfO₂, ZrO₂ or Al₂O₃, and a measured barrier can include trapping or be along a harder direction. The search can miss a lower form or path. A second one, with other random starts and twice the effort, moved 3 of 97 barriers by over 0.1 eV. VASP, on the same structures, came within 0.02 eV of 18 r²SCAN barriers of closed-shell defects in hosts with a gap, on average, and 0.11 at worst.", "doubts": ["Some of these results are doubtful; see the notes after them."], "migration_barrier_eV": {"r2SCAN": 3.06, "HSE06": 3.08}, "r2SCAN_barrier_is_for_travel": "in all three dimensions", "directions": {"about": "These are r²SCAN's as relaxed, and those by extent count from form A. Directions and planes are in the conventional cell, and stand for their equivalents, which together may span more dimensions than one path does. All but the lowest had a lighter search, and so are upper bounds.", "r2SCAN_barriers_by_extent_of_travel_eV": {"in all three dimensions": 3.03}}, "path": {"about": "Structures and energies here are r²SCAN's as relaxed, before the final single points, and energies count from form A. A letter stands for all of a form's copies by symmetry, and a hop may be taken either way. Up to five of the lowest forms are listed, with those on the path. Other atoms than those named may lie well off their sites.", "forms": {"A": {"r2SCAN_energy_eV": 0.0, "is": "V between the sites. Nearest to the guest are 4 B at 2.07 to 2.21 Å and 6 As at 2.50 to 2.53 Å."}, "B": {"r2SCAN_energy_eV": 2.07, "is": "V between the sites. Nearest to the guest are 4 As at 2.22 to 2.30 Å and 6 B at 2.39 to 2.49 Å."}, "C": {"r2SCAN_energy_eV": 2.73, "is": "V on a site of B, with a displaced B atom 1.9 Å from it. Nearest to the guest are 1 B at 1.92 Å and 4 As at 2.29 to 2.35 Å."}}, "hops": [{"hop": 1, "between": ["A", "B"], "largest_moves": "V by 2.0 Å", "r2SCAN_energies_along_it_eV": [0.05, 0.34, 2.54, 3.03, 2.36, 2.07], "is_the_highest": true, "its_moments_or_occupations_change_on_the_way": true}], "a_sequence_of_hops_that_repeats": [1, 1], "at_the_highest_saddle": "Nearest to the guest are 3 B at 2.08 to 2.30 Å and 3 As at 2.26 to 2.32 Å."}, "other_spins_with_energies_over_this_lowest_form": [{"unpaired_electrons": 3, "lowest_form_eV": {"r2SCAN": 0.64, "HSE06": 0.63}, "top_of_its_path_eV": {"r2SCAN": 2.75, "HSE06": 2.6}}, {"unpaired_electrons": 5, "lowest_form_eV": {"r2SCAN_in_the_smaller_cell": 0.95}, "top_of_its_path_eV": {"r2SCAN_in_the_smaller_cell": 3.12}}], "r2SCAN_as_relaxed_by_sites_in_the_supercell_eV": {"64": 3.09, "216": 3.04, "64, for the larger cell's form and saddle": 3.09}, "structures": {"about": "The cells are the host's r²SCAN ones. The atoms are those within 4.5 Å of the guest, in Å from it, as r²SCAN relaxed them. The saddle needn't lie beside the lowest form.", "space_group": "F-43m (216)", "conventional_cell_ang": [[4.784, 0.0, 0.0], [0.0, 4.784, 0.0], [0.0, 0.0, 4.784]], "supercell_ang": [[0.0, -14.351, 0.0], [-14.351, 0.0, 0.0], [0.0, 0.0, -14.351]], "lowest_form": ["V 0.00 0.00 0.00", "B -1.21 1.21 -1.17", "B -1.22 -1.18 1.23", "B 1.18 1.22 1.23", "B 1.28 -1.28 -1.27", "As 0.06 -0.05 -2.49", "As 0.05 -2.50 -0.05", "As 2.50 -0.05 -0.05", "As -2.53 -0.01 0.00", "As 0.01 2.53 0.00", "As 0.00 0.00 2.53", "B -3.61 1.21 1.22", "B -1.19 -1.23 -3.62", "B -1.21 3.62 1.22", "B 1.23 1.19 -3.62", "B -3.61 -1.23 -1.22", "B 1.23 3.61 -1.22", "B -1.19 -3.62 -1.23", "B 3.62 1.19 -1.23", "B -1.21 1.21 3.62", "B 1.23 -3.62 1.20", "B 3.62 -1.23 1.20", "B 1.23 -1.23 3.62", "As -2.37 2.37 -2.40", "As -2.37 -2.41 2.38", "As -2.39 2.39 2.39", "As 2.42 2.38 2.38", "As -2.38 -2.41 -2.40", "As 2.41 2.38 -2.40", "As 2.41 -2.41 2.39", "As 2.44 -2.44 -2.44"], "highest_saddle": ["V 0.00 0.00 0.00", "B -1.99 -0.19 0.58", "B 0.41 -0.50 -2.08", "As -0.69 -1.87 -1.06", "B 0.54 2.17 0.55", "As 1.93 1.06 -0.70", "As -0.75 1.05 1.93", "As 1.67 -1.43 1.64", "B 0.49 -2.73 0.40", "B 0.49 -0.26 2.93", "B 2.96 -0.26 0.48", "As -0.72 0.85 -3.14", "As -3.12 0.93 -0.71", "B -1.89 2.08 -1.91", "As -0.69 3.29 -0.72", "As -3.10 -1.48 1.66", "As 1.73 -1.52 -3.18", "B -2.04 -2.86 -2.05", "As 1.71 3.34 1.70", "B 2.96 2.17 -1.98", "B -1.99 2.21 2.96", "As -0.71 -3.87 1.64", "As 1.72 -3.91 -0.75", "B -1.90 -2.67 2.85", "As -0.71 -1.49 4.07", "B 2.90 -2.69 -1.94", "As 4.09 -1.49 -0.74"]}, "notes_on_the_results": {"doubts": ["If the spin changes on the way, to 3 unpaired electrons, the barrier in r²SCAN could be as low as 2.75 eV. The crossing between the spins wasn't calculated.", "If the spin changes on the way, to 3 unpaired electrons, the barrier in HSE06 could be as low as 2.60 eV. The crossing between the spins wasn't calculated."]}, "warnings_in_any_run_including_those_set_aside": {"cutoff_below_recommended": "The cutoff of 420 eV is below the recommended 500 eV.", "changed_orbitals": "An atom's p, d or f electrons moved to other orbitals or atoms between two SCF runs.", "neb_electronic_states": "The barrier may be based on energies from two different electronic states.", "neb_end_point": "The last end point has a residual force of 0.185 eV/Å, so the barrier from this end point is underestimated.", "lost_moment": "An atom or the cell lost its initial magnetic moment.", "barrier_in_doubt": "The barrier may be inaccurate."}, "run_times": ["a first look at one charge, with several r²SCAN relaxations side by side, in our DFT code (65 atoms): 849 s on 16 vCPUs (AMD EPYC).", "a stretch of the search, which is many r²SCAN relaxations and elastic bands, in our DFT code, 8 runs (65 atoms): 1,841 to 7,010 s each on 16 vCPUs (AMD EPYC).", "r²SCAN single point, in our DFT code, 10 runs (65 atoms): 29 to 124 s each on 16 vCPUs (AMD EPYC).", "a stretch of the search, which is many r²SCAN relaxations and elastic bands, in our DFT code, 4 runs (217 atoms): 3,712 to 7,045 s each on 32 vCPUs (AMD EPYC).", "r²SCAN single point, at the higher cutoff and on the finer mesh, in our DFT code, 4 runs (217 atoms): 516 to 1,261 s each on 16 vCPUs (AMD EPYC).", "relaxations in r²SCAN and then in HSE06, in our DFT code, 2 runs (65 atoms): 539 to 593 s each on 16 vCPUs (AMD EPYC).", "elastic bands in r²SCAN and then in HSE06, with their ends' relaxations, in our DFT code, 2 runs (65 atoms): 1,814 to 2,269 s each on 16 vCPUs (AMD EPYC).", "elastic bands in r²SCAN and then in HSE06, with their ends' relaxations, in our DFT code, 3 runs (65 atoms): 2,327 to 3,331 s each on 32 vCPUs (AMD EPYC, Intel Xeon).", "HSE06 single point, in our DFT code, 2 runs (65 atoms): 237 to 368 s each on 16 vCPUs (AMD EPYC)."]}